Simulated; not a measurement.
{"formula": "Ba4MnPa3O12", "space_group": "Im-3m", "property": "electric field gradients and quadrupole couplings", "method": {"name": "r²SCAN", "program": "dft", "known_error": "In our tests on 74 crystals, none a known magnet or with a U, 83 quadrupole couplings lay typically 10% from the measured ones, but small ones can be far off, and in four salts with nearly degenerate d orbitals Fe's Mössbauer splittings were mostly 1.6 to 3 times too large."}, "notes": ["The gradients are for atoms at rest. Vzz is the tensor's principal value of largest size. A coupling is the size of eQVzz/h, for the isotope's tabulated quadrupole moment Q (Stone, IAEA, INDC(NDS)-0833, 2021). A site's number counts its element's sites in the structure's order.", "Spin–orbit coupling is left out, which can move the gradients at and beside Pa. In our tests it moved some heavy elements' by next to nothing, and Bi's in Bi₂Se₃ by over half.", "The gradients are those of the magnetic state, whose order, uneven filling of the orbitals or slight distortion can give a site a gradient or an asymmetry that the structure's symmetry forbids. Where it makes a site's atoms differ, the largest is given. An NQR line leaves out the hyperfine field of that order, which would split it.", "The remaining notes are on the crystal's structure and ground state.", "Few compounds of Pa have been made, so a missing competing phase is likelier than usual.", "Without a U, r²SCAN can turn an insulating oxide or halide with moments into a metal.", "r²SCAN can give a metal moments that are too large, or that the real one lacks, and can choose the wrong order."], "caution": "Some of these results are doubtful; see the notes after them.", "structure": {"cell": {"a": 8.783}, "sites": [["Ba", "8c", 0.25, 0.25, 0.25], ["Mn", "2a", 0, 0, 0], ["Pa", "6b", 0, 0.5, 0.5], ["O", "12d", 0.25, 0, 0.5], ["O", "12e", 0.2558, 0, 0]], "relaxed_in": "r²SCAN", "starting_structure": "a calculated one from the Alexandria database"}, "values": {"sites": {"Ba": {"Vzz_1e21_V_per_m2": -4.91, "asymmetry": 0.0, "isotope": "137Ba", "quadrupole_coupling_size_MHz": 28.0, "highest_NQR_line_MHz": 14.0}, "Mn": {"Vzz_1e21_V_per_m2": 0.0}, "Pa": {"Vzz_1e21_V_per_m2": null}, "O1": {"Vzz_1e21_V_per_m2": -2.52, "asymmetry": 0.0, "Vzz_axis": "along ⟨100⟩ (towards a neighbouring Pa)", "isotope": "17O", "quadrupole_coupling_size_MHz": 1.56, "highest_NQR_line_MHz": 0.468}, "O2": {"Vzz_1e21_V_per_m2": -1.29, "asymmetry": 0.0, "Vzz_axis": "along ⟨100⟩ (along its bonds to Mn and Pa)", "isotope": "17O", "quadrupole_coupling_size_MHz": 0.801, "highest_NQR_line_MHz": 0.24}}}, "ground_state": {"method": "r²SCAN", "program": "dft", "energy_above_hull_meV_per_atom": 84, "magnetic_order": "ferromagnetic"}, "notes_on_the_results": {"notes": ["In 10²¹ V/m², Vzz comes out as −0.26 (asymmetry 0.00) at Pa. That isn't given as a value, since the f shell may be partly filled, and this calculation can't be relied on for which of its orbitals are filled.", "By Löwdin's projections, O1's p orbital along the axis of Vzz holds 1.59 electrons, and the two across it 1.63 each on average; O2's p orbital along the axis of Vzz holds 1.64 electrons, and the two across it 1.64 each on average. These counts move charge from anions to cations, so they compare only between sites with like neighbours, and to about 0.03 electron. In our tests an imbalance of under 0.2 electron followed the gradient poorly.", "At Ba, a coarser mesh of k-points may change the gradient by up to a quarter, or by 0.04 × 10²¹ V/m² where it is small.", "The remaining notes are on the crystal's structure and ground state.", "The Mn ions lie on a symmetry axis and, by a rough count from the net moment, may have their d level partly filled. Uniform strains that split it led to no clearly lower state, but no run started from a Jahn–Teller distortion that alternates from ion to ion. So r²SCAN could have missed a gap that needs such a distortion, or an order of the orbitals or charges.", "The ground state's Fermi level lies about 0.1 eV above a gap of about 1.6 eV, with 1 electron between them for every 20 atoms, and about 0.2 eV below a gap of about 0.5 eV, with 2 holes between them for every 20 atoms. A functional without exact exchange, or a high symmetry, can spread out a carrier that the real crystal traps. r²SCAN puts the filled 5f levels of protactinium too high and the empty ones too low, which can close a gap, and then makes its magnetic order unreliable."]}, "run_times": {"this_property": ["r²SCAN single point with electric field gradients, 2 runs (20 atoms, spin-polarised): 45 s (500 k-points) and 52 s (7×7×7 k-mesh) on 16 vCPUs.", "r²SCAN single point (20 atoms, 256 k-points, spin-polarised): 29 s on 16 vCPUs (AMD EPYC).", "Together these used 34 vCPU-minutes."]}}